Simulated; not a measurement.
{"formula": "KLiLaTe4", "space_group": "P4/nmm", "property": "electric field gradients and quadrupole couplings", "method": {"name": "r²SCAN+rVV10", "program": "dft", "known_error": "In our tests on 74 crystals, 83 quadrupole couplings of various elements lay typically 10% from the measured ones, and within 25% four times in five, though small ones can be far off."}, "notes": ["The gradients are for atoms at rest. Vzz is the tensor's principal value of largest size. A coupling is the size of eQVzz/h, for the isotope's tabulated quadrupole moment Q (Stone, IAEA, INDC(NDS)-0833, 2021). A site's number counts its element's sites in the structure's order.", "Spin–orbit coupling is left out, which can move the gradients at and beside Te. In our tests it moved some heavy elements' by next to nothing, and Bi's in Bi₂Se₃ by over half."], "caution": "Some of these results are doubtful; see the notes after them.", "structure": {"origin_choice": 2, "cell": {"a": 4.466, "c": 21.808}, "sites": [["K", "2c", 0.25, 0.25, 0.1443], ["Li", "2a", 0.75, 0.25, 0], ["La", "2c", 0.25, 0.25, 0.5973], ["Te", "2c", 0.25, 0.25, 0.4441], ["Te", "2c", 0.25, 0.25, 0.9236], ["Te", "4f", 0.75, 0.25, 0.2836]], "relaxed_in": "r²SCAN+rVV10", "starting_structure": "a calculated one, made by putting other elements into a structure from the Materials Project or the Crystallography Open Database and relaxing it with the learned potential PET-OMat"}, "values": {"sites": {"K": {"Vzz_1e21_V_per_m2": 0.95, "asymmetry": 0.0, "isotope": "39K", "quadrupole_coupling_size_MHz": 1.38, "highest_NQR_line_MHz": 0.691}, "Li": {"Vzz_1e21_V_per_m2": -0.01}, "La": {"Vzz_1e21_V_per_m2": 0.91, "asymmetry": 0.0, "Vzz_axis": "along c (towards a neighbouring Te)", "isotope": "139La", "quadrupole_coupling_size_MHz": 4.51, "highest_NQR_line_MHz": 0.966}, "Te1": {"Vzz_1e21_V_per_m2": -5.96, "asymmetry": 0.0}, "Te2": {"Vzz_1e21_V_per_m2": -9.89, "asymmetry": 0.0}, "Te3": {"Vzz_1e21_V_per_m2": -55.2, "asymmetry": 0.08}}}, "ground_state": {"method": "r²SCAN+rVV10", "program": "dft", "energy_above_hull_meV_per_atom": 14, "magnetic_order": "none"}, "notes_on_the_results": {"notes": ["At La, a coarser mesh of k-points changes the gradient by 7%.", "At K, Li, Te1, Te2 and Te3, a coarser mesh of k-points may change the gradient by up to a quarter, or by 0.04 × 10²¹ V/m² where it is small.", "At Li the asymmetry comes out as 0.00, and 7Li's coupling and highest NQR line as 0.0081 and 0.004 MHz. Only Vzz is given as a value, and it shows only that the gradient is near zero, since in a metal so small a one may be mostly the k-mesh's noise."]}, "run_times": {"this_property": ["r²SCAN+rVV10 single point with electric field gradients, 2 runs (14 atoms): 34 s (256 k-points) and 36 s (392 k-points) on 16 vCPUs (Intel Xeon)."]}}